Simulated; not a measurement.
{"formula": "InV2O5", "space_group": "Cmcm", "property": "orbital make-up of the electronic states", "method": {"name": "r²SCAN+U (U = 1 eV on V), with Löwdin's projections of the states", "program": "our DFT code", "known_error": "In our tests on eleven compounds of Cr to Ni, VASP's U, which acts on other orbitals than our DFT code's, gave the d states 1 to 9 points more of the valence edge, in one made the lowest empty state another band's, and moved the d states' centre up by up to 0.4 eV and the anion's p down by up to 0.6 in the five where those were compared, while another choice of orbitals often changes a share by 10 to 60% of itself."}, "notes": ["Our DFT code projects the states on free atoms' orbitals, made orthogonal by Löwdin's method, and our own script averages over energy, so counts and shares are approximate.", "A shell's centre is the mean energy of the middle 80% of its filled states, over all its element's atoms, and its marks are the means around their 10% and 90% points. Its count includes its share of the bonds, so a formally empty shell has one too.", "What a shell has below the lowest energy that is counted, as in the 2s bands of N, O and F, is left out, so its count can be short.", "Energies are from the Fermi level, and states are counted down to −12 eV, or −17 for In 5s. A shell may have gaps between its marks, so its centre is a mean and needn't be a level. Weight in a distant band can pull a mark far out, and the centre too.", "The U lowers the filled states of the shell that it acts on and raises the empty ones, so these figures depend on its size.", "Densities of states are of both spins, and are converged to about 5%, except beside narrow peaks and in dips. Those at the Fermi level are averaged over about 0.1 eV, so beside a steep edge they take in its tail.", "The rest of the states lies in shells that aren't named, such as most elements' outer s, or in no orbital, as between the atoms. Most metals' empty p shells aren't projected on, so their neighbours' counts and shares take in part of that weight.", "These states are calculated without spin–orbit coupling, which would split In 5p.", "The remaining notes are on the crystal's structure and ground state.", "r²SCAN+U can choose the wrong magnetic order, or give one to a crystal that really has none.", "A U can give moments to a compound with one d electron that really has none, as it does the metal SrVO₃, and VO₂, whose ions really pair."], "caution": "The crystal's structure or ground state is in some doubt; see the notes after the results.", "values": {"filled_shells": {"In 5s": {"electrons_per_atom": 0.5, "centre_eV": -6.88, "lower_mark_eV": -7.9, "upper_mark_eV": -3.3}, "In 5p": {"electrons_per_atom": 0.7, "centre_eV": -5.43, "lower_mark_eV": -6.8, "upper_mark_eV": -3.5}, "V 3d": {"electrons_per_atom": 3.0, "centre_eV": -3.43, "lower_mark_eV": -6.6, "upper_mark_eV": -0.5}, "O 2p": {"electrons_per_atom": 4.9, "centre_eV": -4.59, "lower_mark_eV": -6.7, "upper_mark_eV": -2.9}}, "states_at_the_fermi_level_per_eV_per_atom": 0.2, "mean_states_per_eV_per_atom_in_ranges_from_the_fermi_level": {"−1.5 to 0 eV": 0.25, "−0.3 to 0 eV": 0.21, "0 to 0.3 eV": 0.21, "0 to 1.5 eV": 0.21}, "shares_at_the_fermi_level_percent": {"V 3d": 76, "O 2p": 21, "In 5s": 1, "In 5p": 1, "the rest": 2}, "states_at_the_fermi_level_per_eV_per_atom_of_its_element": {"In 5s": 0.017, "In 5p": 0.013, "V 3d": 0.62, "O 2p": 0.068}}, "structure": {"cell": {"a": 3.654, "b": 10.014, "c": 10.604}, "sites": [["In", "4c", 0, 0.1879, 0.25], ["V", "8f", 0, 0.132, 0.5573], ["O", "4c", 0, 0.7869, 0.25], ["O", "8f", 0, 0.0456, 0.1071], ["O", "8f", 0, 0.3161, 0.0589]], "relaxed_in": "r²SCAN+U (U = 1 eV on V)", "starting_structure": "a calculated one from the Alexandria database"}, "ground_state": {"method": "r²SCAN+U", "program": "our DFT code", "energy_above_hull_meV_per_atom": 50, "magnetic_order": "ferromagnetic", "kind_of_order_is_decided_in_this_method": false}, "notes_on_the_results": {"notes": ["Within 1.5 eV of the Fermi level the density of states, per eV and atom and averaged over about 0.1 eV, is highest (0.62) at −0.85 eV. It stays above half of that from −1.18 to −0.68 eV. Unaveraged, it is under 0.002, as in a gap or a very light band, from about −2.53 to −1.23 eV.", "The remaining notes are on the crystal's structure and ground state.", "The magnetic order is undecided, since the lowest states are too close to rank with confidence.", "The electrons with a U may settle in several states, and this is the lowest that a search found in this cell.", "The crystal comes out as a metal with its U, which suits insulators: a U favours moments, and an order of charges or orbitals that would open a gap can be missed."]}, "run_times": {"this_property": ["Our DFT code, r²SCAN+U single point with density of states (16 atoms, 400 k-points, 2,527-point k-mesh for the density of states, spin-polarised): 58 s on 16 vCPUs (AMD EPYC)."]}}